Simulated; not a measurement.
{"fragment": "CH3OH", "formula": "CH4O", "face": "θ-CuAl₂(101)", "about": "Part of a network of reactions for the thermal atomic layer deposition of CuAl2 on itself. The slab was cut from the crystal at rev-vdW-DF2's lattice (a = 6.044, c = 4.870 Å), and is 6.3 Å thick, with its lowest 42% of atoms held and Al and Cu outermost. In rev-vdW-DF2 its surface energy is 20% above that of the lowest face that was tried, (001), at chemical potentials midway between those of the film's equilibria with its two neighbouring solids. In rev-vdW-DF2's tests of this slab with Cl, CO and an adatom, a finer k-mesh than the energies' moved an energy of adsorption by up to 0.03 eV (2.5%), a wider cell (where the site was the same) by 0.01 eV (1.1%), and more held layers by 0.11 eV (10.4%), where the percentages are of those energies' mean size. By rev-vdW-DF2's static energies this ending would take up more Al even at the film's Al-poor limit, so a lone fragment here binds to a face that would probably be partly covered. The film is taken to be this form of the crystal, though it may grow in another, or be amorphous.", "method": "Plane-wave PAW DFT. rev-vdW-DF2 made the structures and vibrations, from starts that learned potentials proposed, and r²SCAN+rVV10, optB88-vdW and RPBE are single points on those structures. optB88-vdW is close kin to rev-vdW-DF2, so their agreement shows little, and RPBE has no dispersion, so it binds large fragments too weakly. A star marks what is adsorbed. Each fragment is alone in its cell on a clean face, where a film that grows is crowded and rough. Energies are electronic, with no zero-point energy unless they say so. The slab is Al48Cu24, with its lowest 30 atoms held, in a cell of 1.41 nm² by 22.5 Å, with a dipole correction. Its k-mesh is 2×2 shifted for structures and 3×3 shifted for energies, which are extrapolated from a Gaussian smearing of 0.2 eV. Each energy had a search for lower electronic states. rev-vdW-DF2's also tested for a magnet, and the other methods have spin only where it found one. Free molecules and solids were relaxed in rev-vdW-DF2 too, in cells and meshes of their own, and each method has one cutoff for them and the slab. Atoms count as bonded within 1.22 times the sum of their covalent radii plus 0.1 Å, and hollows of different stacking aren't told apart. Wavenumbers are with the slab held still, so by the reduced mass the stretch of a bond to one of its atoms is too low, by up to about half where that atom is much the lighter.", "search": "The learned potential PET-MAD relaxed 40 starts, which were made by docking it at random sites. It then tried 16 changes to the lowest. Another learned potential relaxed 96 more starts. DFT relaxed 5 of the proposed structures.", "known_errors": ["Against 9 binding energies of H, O and small molecules on Ru, Rh and Ir, derived from measurements, the mean absolute error was 0.33 eV (29% of the mean size) in rev-vdW-DF2, 0.49 (43%) in r²SCAN+rVV10, 0.33 (29%) in optB88-vdW and 0.29 (25%) in RPBE. In rev-vdW-DF2, all of them were too strong. RPBE's error is mostly that of NH₃ and two alkanes, which it binds too weakly or not at all. In rev-vdW-DF2, 7 differences between them of over 0.2 eV (0.61 on average) were 25% off, and 100% had the right sign. So rev-vdW-DF2 missed our pass mark (0.2 eV and 25%, with differences under 50% off and 85% right in sign). Trends between faces are barely tested. No measured case had a halogen, a precursor or a large ligand, or was on Mo or a compound.", "A random 75 early fragments were searched again, about three times as hard and from another seed. In rev-vdW-DF2 that found a state over 0.1 eV lower (3% of a mean formation energy) in 6 of them, by at most 0.8 eV. The larger ones among them had had about 50 to 65 starts on PET-MAD, where later ones have 112."], "adsorption_energy_eV": {"reaction": "CH3OH(g) → CH3OH*", "rev-vdW-DF2": -0.74, "r²SCAN+rVV10": -0.84, "optB88-vdW": -0.74, "RPBE": -0.25, "range": "0.59 eV, 92% of their mean size (0.10 eV without RPBE)", "signs": "agree"}, "formation_energy_eV": {"reaction": "CH4(g) + H2O(g) → CH3OH* + H2(g)", "rev-vdW-DF2": 0.44, "r²SCAN+rVV10": 0.44, "optB88-vdW": 0.41, "RPBE": 1.04, "range": "0.63 eV, 108% of their mean size (0.03 eV without RPBE)", "signs": "agree"}, "desorption": {"about": "Whole, by detailed balance with an ideal gas, assuming that every collision sticks with no barrier, on 15 sites a nm². It may react sooner. The adsorbate's atoms vibrate harmonically on a rigid slab, with imaginary modes and those under 50 cm⁻¹ raised to that, which understates the entropy of what is loosely bound.", "°C": [200, 300, 400], "rev-vdW-DF2_zero_point_change_on_adsorbing_eV": 0.03, "free_energy_of_adsorption_at_10_Pa_eV": {"rev-vdW-DF2": [0.44, 0.67, 0.9], "r²SCAN+rVV10": [0.34, 0.57, 0.8], "optB88-vdW": [0.43, 0.66, 0.9]}, "log10_rate_constant_per_s": {"rev-vdW-DF2": [8.8, 10.0, 10.9], "r²SCAN+rVV10": [7.8, 9.1, 10.1], "optB88-vdW": [8.7, 10.0, 10.8], "range": [1.0, 0.9, 0.8]}, "unbound_at_this_structure_or_too_weakly_bound_for_a_rate_in": ["RPBE"]}, "in_rev-vdW-DF2": {"bonded": "O to 1 Al", "bonds_to_the_slab_Å": {"O5–Al(s)": [2.0]}, "own_bonds_Å": {"C1–H2": 1.09, "C1–H3": 1.1, "C1–H4": 1.1, "C1–O5": 1.46, "O5–H6": 1.0}, "bader_charge_e": -0.17, "bader_charges_e": {"C1": 0.42, "H2": 0.04, "H3": 0.04, "H4": 0.03, "O5": -1.24, "H6": 0.54}, "work_function_eV": {"clean": 4.6, "with_it": 4.08}, "largest_move_of_a_slab_atom_Å": 0.33, "wavenumbers_cm-1": "71 82 84 133 175 269 541 934 1068 1128 1315 1409 1428 1446 2951 3036 3067 3114", "poses_and_their_eV_above_it_on_the_structures_mesh": [["O to 1 Al", 0.0], ["O to 1 Al", 0.02]], "structure_Å": "C1 0.00 0.00 2.67; H2 -1.02 -0.32 2.90; H3 0.66 -0.16 3.53; H4 0.00 1.05 2.36; O5 0.46 -0.85 1.57; H6 1.35 -0.54 1.25; Al(s) -0.69 -1.41 0.03"}, "run_times": ["a search for a fragment's poses with the learned potential PET-MAD (78 atoms): 135 s on 16 vCPUs (Intel Xeon).", "relaxations with a learned potential, and not DFT (78 atoms): 16 s on one shared H100.", "rev-vdW-DF2 relaxation of a slab, 6 runs (72 to 78 atoms): 53 to 356 s each on 16 vCPUs (AMD EPYC, Intel Xeon).", "rev-vdW-DF2 single point on a slab, with a search for lower electronic states, 3 runs (72 to 78 atoms): 18 to 276 s each on 16 vCPUs (AMD EPYC, Intel Xeon).", "r²SCAN+rVV10 single point on a slab, with a search for lower electronic states, 2 runs (72 to 78 atoms): 152 to 418 s each on 16 vCPUs (Intel Xeon).", "optB88-vdW single point on a slab, with a search for lower electronic states, 2 runs (72 to 78 atoms): 28 to 43 s each on 16 vCPUs (AMD EPYC).", "RPBE single point on a slab, with a search for lower electronic states, 2 runs (72 to 78 atoms): 21 to 36 s each on 16 vCPUs (AMD EPYC).", "rev-vdW-DF2 force constants of an adsorbate by finite differences in the DFT code (78 atoms): 461 s on 16 vCPUs (Intel Xeon)."]}